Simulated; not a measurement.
{"formula": "Sc3GaN", "space_group": "Cmcm", "property": "electric field gradients and quadrupole couplings", "method": {"name": "r²SCAN", "program": "dft", "known_error": "In our tests on 74 crystals, none a known magnet or with a U, 83 quadrupole couplings lay typically 10% from the measured ones, but small ones can be far off, and in four salts with nearly degenerate d orbitals Fe's Mössbauer splittings were mostly 1.6 to 3 times too large."}, "notes": ["The gradients are for atoms at rest. Vzz is the tensor's principal value of largest size. A coupling is the size of eQVzz/h, for the isotope's tabulated quadrupole moment Q (Stone, IAEA, INDC(NDS)-0833, 2021). A site's number counts its element's sites in the structure's order.", "The gradients are those of the magnetic state, whose order, uneven filling of the orbitals or slight distortion can give a site a gradient or an asymmetry that the structure's symmetry forbids. Where it makes a site's atoms differ, the largest is given. An NQR line leaves out the hyperfine field of that order, which would split it."], "caution": "Some of these results are doubtful; see the notes after them.", "structure": {"cell": {"a": 3.313, "b": 11.6, "c": 8.815}, "sites": [["Sc", "4c", 0, 0.0427, 0.25], ["Sc", "8f", 0, 0.3752, 0.0438], ["Ga", "4c", 0, 0.7449, 0.25], ["N", "4a", 0, 0, 0]], "relaxed_in": "r²SCAN", "starting_structure": "a calculated one from the Alexandria database"}, "values": {"sites": {"Sc1": {"Vzz_1e21_V_per_m2": 4.8, "asymmetry": 0.67, "isotope": "45Sc", "quadrupole_coupling_size_MHz": 25.5, "highest_NQR_line_MHz": 5.21}, "Sc2": {"Vzz_1e21_V_per_m2": 2.32, "asymmetry": 0.05, "isotope": "45Sc", "quadrupole_coupling_size_MHz": 12.4, "highest_NQR_line_MHz": 2.65}, "Ga": {"Vzz_1e21_V_per_m2": 10.4, "asymmetry": 0.34, "Vzz_axis": "along a", "isotope": "69Ga", "quadrupole_coupling_size_MHz": 43.2, "highest_NQR_line_MHz": 22.0}, "N": {"Vzz_1e21_V_per_m2": -0.28, "asymmetry": 0.73, "isotope": "14N", "quadrupole_coupling_size_MHz": 0.138, "highest_NQR_line_MHz": 0.128}}}, "ground_state": {"method": "r²SCAN", "program": "dft", "energy_above_hull_meV_per_atom": 87, "magnetic_order": "antiferromagnetic"}, "notes_on_the_results": {"notes": ["By Löwdin's projections, Ga's p orbital along the axis of Vzz holds 0.77 electrons, and the two across it 1.07 each on average. These counts move charge from anions to cations, so they compare only between sites with like neighbours, and to about 0.03 electron. In our tests such counts followed large changes of a gradient, but not always those of about 10%.", "At Sc1, Sc2 and N, a coarser mesh of k-points may change the gradient by up to a quarter, or by 0.04 × 10²¹ V/m² where it is small.", "The remaining notes are on the crystal's structure and ground state.", "The crystal lies 87 meV per atom above another structure of this formula, one built by analogy with a form of Sc₃InN, in space group Pm-3m.", "Only some starts reach its moments, and DFT often gives such a metal moments that the real one lacks, so this one's may not be real."]}, "run_times": {"this_property": ["r²SCAN single point with electric field gradients, 2 runs (20 atoms, spin-polarised): 75 s (240 k-points) and 2.2 min (560 k-points) on 16 vCPUs (AMD EPYC).", "r²SCAN single point (20 atoms, 240 k-points, spin-polarised): 78 s on 16 vCPUs (AMD EPYC).", "Together these used 76 vCPU-minutes."]}}